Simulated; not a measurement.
{"material": "amorphous SiO₂/largely crystalline HfO₂ with an oxide layer of 75% V and 25% Ca", "family": "dipole layers between amorphous silica and largely crystalline hafnia", "design": {"dopant": "Ca", "codopant": "V", "share": 75}, "added_cations_1e14_per_cm2": {"Ca": 1.81, "V": 5.44}, "method": "Learned potentials made this structure. NEP89 quenched the two films, and PET-MAD relaxed them, and then, with every mass set to 25 u, melted the middle of the stack at 5000 K, held it at 3200 K for 4.5 ps, cooled it to 1400 K in 9 ps and then to 100 K, and relaxed it. r²SCAN at 500 eV (PAW, Γ point, dipole correction) then relaxed it for up to 12 steps, towards 0.12 eV/Å. Atoms tagged 0 stayed where the potentials put them, and those tagged 2 moved as one body. The undoped stacks' and crystalline oxides' values were calculated beforehand in the DFT code, with the same PAW files. A threshold shift is the vacuum step of a blank, which is the same stack with a layer of HfO₂, less this stack's.", "check_against_measurements": "This method missed its check: for six elements, differences between mean shifts were 0.32 V off, where 0.25 was allowed and predicting no change gives 0.44. That supports a large change's direction, and not its size. The other quantities are unchecked. No measured shift was compared for Ca. No measured shift was compared for V.", "limits": "There is no silicon channel, gate metal or fixed charge, and the layer was put at the interface by hand. The potentials have no explicit long-range electrostatics. PET-MAD's energies favour large dipoles more than r²SCAN's do, so it probably exaggerates differences between layers. The slab's free faces can set its gap. The melt's height is fixed by an assumed volume for each oxide, which the added thickness mostly repeats.", "note": "This is one small glass. Its step scatters from glass to glass by 0.6 to 1.2 V, depending on the layer, so only the mean of many is a prediction. A state's shares are as the DFT code divides it among the atoms, and another division would give other shares.", "zero_of_the_shifts": "The blank only adds HfO₂ to HfO₂, which should shift nothing, yet its vacuum step lies 0.26 ± 0.05 V from that of the stack with no layer, for an unknown cause. So the zero of these shifts is unsure by about that much, and those from the blank were mostly more negative than the measured ones.", "threshold_shift_of_all_cells_V": {"mean": -0.392, "standard_error": 0.072, "cells": 125, "mean_from_the_stack_with_no_layer": -0.116}, "r2SCAN": {"vacuum_step_hafnia_less_silica_eV": -2.108, "slab_gap_eV": 1.571, "highest_filled_state_shares": {"O": 0.95, "Si": 0.02, "Hf": 0.02, "V": 0.01, "Ca": 0.01}, "lowest_empty_state_shares": {"O": 0.25, "Si": 0.0, "Hf": 0.02, "V": 0.72, "Ca": 0.0}, "threshold_shift_V": 0.818, "largest_force_left_eV_per_angstrom": 0.086, "dopants": {"Ca": {"effective_coordination_number": 5.8, "oxygen_bond_angstrom": 2.381, "share_of_its_oxygens_on_Si": 0.23, "share_of_its_oxygens_on_Hf": 0.62}, "V": {"effective_coordination_number": 3.97, "oxygen_bond_angstrom": 1.735, "share_of_its_oxygens_on_Si": 0.13, "share_of_its_oxygens_on_Hf": 0.57}}, "Si_O_Si_bridges": 45, "oxygens_on_one_Si": 6, "O_O_bonds": 0}, "structure_from_the_learned_potentials": {"cell_angstrom": [10.5, 10.5, 30.0], "elements": "O Si O Si O O O Si Si Si Si O O O O O O O Si O O O O O O O O Si Si O O O Si Si Si Si O O O O O Si O Si Si O O Si O O O Si Si Si O O Si O O O O O O O O O O Si Si O O Si O O O Hf Hf O O O O Hf Hf O O Hf O O O Hf Hf O Hf O O O O O O Hf Hf Hf O Hf Hf O O O O O O O O O Hf Hf Hf O O O O Hf Hf O O O Hf O O Hf O Hf Hf O Hf O O O O Hf O O O O O V O O O O V V O O Ca V O O O O O V O Ca O O V O O", "tags": "0001110010001000011100110010001011000011000011100001111111001111101111101221112211222212211111211122221112111111111222212222221111212121221222221111111111111111111111111", "positions_angstrom": [[5.39, 8.342, 6.016], [2.246, 3.444, 6.1], [2.34, 6.485, 8.084], [4.555, 9.558, 11.688], [9.05, 5.398, 10.83], [5.965, 9.769, 12.485], [1.194, 2.421, 5.382], [0.856, 8.887, 6.598], [7.665, 4.728, 10.276], [4.861, 2.137, 6.714], [2.404, 6.354, 6.455], [0.125, 1.775, 7.707], [9.968, 9.133, 10.271], [1.341, 10.381, 6.161], [5.27, 7.155, 8.331], [6.27, 3.005, 6.726], [5.158, 4.375, 8.574], [3.115, 3.825, 9.967], [2.29, 1.148, 11.161], [5.454, 6.425, 13.473], [3.773, 2.955, 5.807], [7.704, 4.504, 8.61], [8.678, 9.951, 13.287], [3.813, 4.945, 12.149], [3.962, 6.274, 6.086], [1.108, 8.76, 8.196], [1.931, 8.224, 10.504], [6.443, 4.4, 7.579], [5.823, 9.786, 6.629], [7.312, 9.922, 6.04], [7.834, 10.484, 10.766], [1.628, 7.661, 5.86], [5.427, 5.27, 12.375], [6.505, 2.734, 11.809], [0.986, 2.712, 8.687], [5.941, 8.342, 9.187], [6.418, 5.698, 6.587], [5.719, 9.681, 8.258], [3.744, 0.385, 11.097], [0.268, 8.327, 12.668], [4.353, 1.982, 8.265], [0.433, 1.247, 6.204], [5.031, 0.62, 6.156], [8.786, 10.09, 6.593], [0.726, 9.058, 11.301], [4.996, 8.558, 10.48], [3.455, 8.921, 12.672], [1.553, 7.498, 9.097], [9.752, 8.802, 6.33], [9.444, 0.815, 5.741], [1.853, 4.984, 5.764], [2.64, 4.049, 11.504], [0.068, 5.172, 10.315], [2.96, 8.582, 14.178], [1.207, 0.065, 11.703], [2.404, 2.527, 12.076], [7.441, 10.472, 12.361], [5.305, 2.594, 10.686], [0.121, 3.906, 9.334], [8.699, 10.322, 8.208], [7.546, 8.246, 9.453], [6.359, 5.503, 10.974], [6.046, 3.848, 12.899], [0.337, 6.528, 9.526], [1.66, 1.666, 9.746], [2.088, 3.343, 7.698], [1.201, 4.915, 11.513], [8.546, 9.556, 9.65], [4.482, 3.155, 9.394], [7.744, 3.24, 10.903], [7.029, 1.509, 12.684], [5.295, 6.881, 6.729], [9.134, 1.581, 18.264], [7.732, 0.494, 24.614], [7.404, 9.244, 22.801], [4.46, 5.642, 20.488], [7.391, 0.42, 19.199], [0.342, 7.471, 20.882], [10.172, 0.499, 24.563], [4.875, 9.25, 22.604], [4.346, 8.774, 15.078], [4.662, 8.997, 17.139], [1.041, 3.994, 23.089], [2.481, 3.992, 24.616], [4.922, 7.498, 24.563], [8.877, 5.744, 24.189], [2.208, 0.484, 17.1], [7.732, 3.994, 24.618], [2.154, 2.244, 22.802], [10.109, 2.22, 20.459], [6.932, 7.508, 18.933], [3.51, 7.436, 20.569], [7.237, 4.218, 19.243], [6.072, 0.467, 20.902], [2.482, 0.493, 24.616], [3.112, 5.387, 18.861], [6.36, 5.125, 15.664], [0.81, 0.481, 20.98], [7.404, 2.245, 22.802], [3.626, 5.743, 24.19], [3.627, 9.242, 24.189], [6.291, 3.995, 23.091], [6.158, 7.632, 16.974], [9.97, 5.633, 20.541], [10.014, 9.335, 20.452], [2.154, 9.244, 22.801], [5.818, 5.686, 18.984], [4.842, 0.5, 16.542], [5.901, 9.38, 18.887], [0.796, 4.04, 20.967], [8.812, 0.624, 20.624], [5.957, 4.019, 20.976], [8.39, 8.949, 19.305], [1.783, 3.768, 17.367], [4.778, 2.209, 20.439], [1.04, 0.494, 23.09], [8.878, 2.244, 24.191], [10.172, 3.999, 24.56], [10.126, 2.251, 22.605], [0.661, 5.454, 18.933], [7.732, 7.494, 24.615], [1.042, 7.494, 23.087], [8.877, 9.244, 24.19], [2.481, 7.492, 24.614], [10.126, 9.253, 22.604], [10.125, 5.753, 22.604], [4.586, 9.201, 20.519], [8.294, 6.175, 19.637], [3.747, 4.951, 15.841], [4.776, 6.599, 15.396], [2.154, 5.742, 22.801], [2.108, 0.467, 19.254], [6.291, 7.494, 23.09], [3.407, 3.789, 20.527], [6.291, 0.493, 23.089], [9.013, 5.192, 14.965], [7.404, 5.743, 22.803], [10.173, 7.499, 24.56], [6.077, 7.605, 20.842], [3.627, 2.243, 24.191], [4.876, 2.25, 22.607], [4.922, 3.998, 24.562], [4.922, 0.495, 24.562], [4.875, 5.752, 22.606], [3.2, 2.385, 15.412], [8.731, 1.162, 16.591], [1.218, 2.339, 19.248], [3.563, 7.379, 17.045], [7.473, 0.157, 17.037], [0.776, 9.448, 18.964], [7.87, 4.399, 15.822], [10.259, 9.454, 14.287], [9.881, 8.135, 15.094], [3.434, 9.406, 18.79], [2.049, 7.492, 18.687], [2.436, 3.932, 15.75], [1.599, 9.498, 14.514], [8.193, 4.514, 17.521], [8.812, 3.779, 20.411], [9.858, 0.288, 15.577], [1.342, 4.343, 14.616], [1.91, 4.216, 19.124], [8.105, 2.534, 15.743], [0.502, 6.304, 13.884], [3.523, 0.54, 20.741], [6.443, 2.307, 19.08], [3.533, 1.455, 16.874], [2.681, 7.012, 14.396], [3.764, 1.959, 18.553]]}, "structure_after_r2SCAN": {"cell_angstrom": [10.5, 10.5, 30.0], "elements": "O Si O Si O O O Si Si Si Si O O O O O O O Si O O O O O O O O Si Si O O O Si Si Si Si O O O O O Si O Si Si O O Si O O O Si Si Si O O Si O O O O O O O O O O Si Si O O Si O O O Hf Hf O O O O Hf Hf O O Hf O O O Hf Hf O Hf O O O O O O Hf Hf Hf O Hf Hf O O O O O O O O O Hf Hf Hf O O O O Hf Hf O O O Hf O O Hf O Hf Hf O Hf O O O O Hf O O O O O V O O O O V V O O Ca V O O O O O V O Ca O O V O O", "tags": "0001110010001000011100110010001011000011000011100001111111001111101111101221112211222212211111211122221112111111111222212222221111212121221222221111111111111111111111111", "positions_angstrom": [[5.39, 8.342, 6.016], [2.246, 3.444, 6.1], [2.34, 6.485, 8.084], [4.5, 9.54, 11.657], [9.062, 5.378, 10.843], [5.886, 9.769, 12.484], [1.194, 2.421, 5.382], [0.856, 8.887, 6.598], [7.685, 4.708, 10.263], [4.861, 2.137, 6.714], [2.404, 6.354, 6.455], [0.125, 1.775, 7.707], [9.944, 9.158, 10.244], [1.341, 10.381, 6.161], [5.27, 7.155, 8.331], [6.27, 3.005, 6.726], [5.158, 4.375, 8.574], [3.108, 3.801, 9.951], [2.259, 1.14, 11.156], [5.445, 6.423, 13.372], [3.773, 2.955, 5.807], [7.704, 4.504, 8.61], [8.597, 9.853, 13.231], [3.832, 4.895, 12.116], [3.962, 6.274, 6.086], [1.108, 8.76, 8.196], [1.912, 8.234, 10.496], [6.443, 4.4, 7.579], [5.823, 9.786, 6.629], [7.312, 9.922, 6.04], [7.759, 10.457, 10.736], [1.628, 7.661, 5.86], [5.438, 5.24, 12.309], [6.517, 2.706, 11.78], [0.986, 2.712, 8.687], [5.941, 8.342, 9.187], [6.418, 5.698, 6.587], [5.719, 9.681, 8.258], [3.708, 0.379, 11.079], [0.188, 8.276, 12.583], [4.353, 1.982, 8.265], [0.433, 1.247, 6.204], [5.031, 0.62, 6.156], [8.786, 10.09, 6.593], [0.695, 9.062, 11.26], [4.982, 8.548, 10.465], [3.364, 8.872, 12.572], [1.553, 7.498, 9.097], [9.752, 8.802, 6.33], [9.444, 0.815, 5.741], [1.853, 4.984, 5.764], [2.637, 4.031, 11.483], [0.073, 5.174, 10.297], [2.829, 8.432, 14.029], [1.175, 0.056, 11.707], [2.378, 2.519, 12.063], [7.373, 10.432, 12.328], [5.307, 2.584, 10.674], [0.121, 3.906, 9.334], [8.699, 10.322, 8.208], [7.544, 8.225, 9.438], [6.374, 5.484, 10.932], [6.078, 3.836, 12.863], [0.324, 6.538, 9.523], [1.639, 1.656, 9.744], [2.088, 3.343, 7.698], [1.212, 4.921, 11.484], [8.516, 9.552, 9.631], [4.485, 3.149, 9.385], [7.76, 3.217, 10.884], [7.023, 1.48, 12.663], [5.295, 6.881, 6.729], [8.972, 1.439, 18.068], [7.526, 0.272, 24.336], [7.198, 9.022, 22.522], [4.285, 5.43, 20.204], [7.217, 0.204, 18.957], [0.176, 7.252, 20.594], [9.966, 0.276, 24.285], [4.669, 9.028, 22.326], [4.216, 8.61, 14.914], [4.502, 8.836, 16.924], [0.835, 3.771, 22.811], [2.275, 3.77, 24.338], [4.716, 7.276, 24.284], [8.671, 5.522, 23.911], [2.058, 0.301, 16.826], [7.526, 3.771, 24.34], [1.948, 2.021, 22.523], [9.916, 2.0, 20.16], [6.766, 7.292, 18.689], [3.335, 7.224, 20.293], [7.066, 3.996, 18.99], [5.884, 0.247, 20.64], [2.276, 0.27, 24.337], [2.921, 5.2, 18.609], [6.223, 4.924, 15.512], [0.628, 0.274, 20.697], [7.198, 2.023, 22.524], [3.42, 5.521, 23.912], [3.421, 9.02, 23.911], [6.085, 3.773, 22.812], [6.007, 7.447, 16.743], [9.797, 5.413, 20.254], [9.843, 9.12, 20.17], [1.948, 9.022, 22.523], [5.648, 5.46, 18.704], [4.695, 0.336, 16.295], [5.73, 9.171, 18.656], [0.628, 3.83, 20.685], [8.634, 0.4, 20.372], [5.762, 3.807, 20.702], [8.213, 8.728, 19.059], [1.725, 3.532, 17.104], [4.597, 1.99, 20.166], [0.834, 0.272, 22.812], [8.672, 2.022, 23.913], [9.966, 3.777, 24.282], [9.92, 2.029, 22.327], [0.463, 5.202, 18.633], [7.526, 7.271, 24.337], [0.835, 7.272, 22.809], [8.671, 9.021, 23.912], [2.275, 7.27, 24.335], [9.919, 9.031, 22.326], [9.919, 5.53, 22.326], [4.392, 8.993, 20.26], [8.117, 5.957, 19.373], [3.613, 4.765, 15.546], [4.694, 6.421, 15.252], [1.948, 5.52, 22.523], [1.935, 0.269, 18.974], [6.085, 7.272, 22.811], [3.222, 3.569, 20.239], [6.084, 0.271, 22.811], [8.857, 5.01, 14.739], [7.198, 5.521, 22.525], [9.966, 7.277, 24.282], [5.885, 7.368, 20.58], [3.42, 2.021, 23.913], [4.67, 2.027, 22.329], [4.716, 3.776, 24.284], [4.716, 0.273, 24.283], [4.669, 5.53, 22.328], [3.07, 2.189, 15.115], [8.592, 0.995, 16.398], [1.046, 2.135, 18.965], [3.435, 7.194, 16.839], [7.337, -0.04, 16.826], [0.587, 9.258, 18.676], [7.735, 4.19, 15.599], [10.171, 9.303, 14.183], [9.766, 7.986, 14.981], [3.244, 9.208, 18.545], [1.865, 7.287, 18.42], [2.313, 3.737, 15.467], [1.497, 9.36, 14.44], [8.079, 4.269, 17.292], [8.635, 3.575, 20.171], [9.784, 0.161, 15.47], [1.191, 4.191, 14.377], [1.744, 3.995, 18.865], [7.966, 2.336, 15.505], [0.334, 6.164, 13.701], [3.334, 0.334, 20.485], [6.278, 2.086, 18.832], [3.378, 1.284, 16.603], [2.519, 6.868, 14.179], [3.617, 1.748, 18.298]]}, "run_times": ["melt and quench of 2 cells with the learned potential PET-MAD, 64 runs (169 atoms): 3,159 to 12,857 s each on 4 vCPUs (AMD EPYC, Intel Xeon).", "r²SCAN relaxation, 128 runs (169 atoms): 112 to 1,063 s each on 16 vCPUs (AMD EPYC, Intel Xeon).", "HSE06 single point, 4 runs (169 atoms): 953 to 1,256 s each on 16 vCPUs (AMD EPYC, Intel Xeon)."]}